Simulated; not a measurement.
{"formula": "Ba4RhSbO8", "space_group": "Cmmm", "property": "point defect", "of": {"defect": "Ba vacancy", "site": ["Ba", "4j", 0, 0.144, 0.5]}, "method": {"name": "HSE06 supercell at one k-point, with the atoms held where r²SCAN left them after a search in PBEsol, and corrected for its size", "program": "VASP 6.6.1, with our DFT code for the band gap and the permittivities, and pydefect 0.10.1 for the correction"}, "caution": "Some of these results are doubtful; see the notes after them.", "structure": {"cell": {"a": 5.76, "b": 13.321, "c": 5.76}, "sites": [["Ba", "4i", 0, 0.3535, 0], ["Ba", "4j", 0, 0.144, 0.5], ["Rh", "2a", 0, 0, 0], ["Sb", "2c", 0.5, 0, 0.5], ["O", "4i", 0, 0.158, 0], ["O", "4j", 0, 0.3509, 0.5], ["O", "8o", 0.2535, 0, 0.2576]], "relaxed_in": "r²SCAN", "starting_structure": "a guess, made by putting other elements into another crystal's structure, and relaxing or resizing it with learned potentials"}, "values": {"stable_charges": null, "transition_levels": null}, "ground_state": {"method": "r²SCAN", "program": "our DFT code", "energy_above_hull_meV_per_atom": 0, "magnetic_order": "none"}, "notes_on_the_results": {"notes": ["Charges from +2 to −2 were calculated, in a supercell of 84 atoms whose images lie 11.5 Å apart. There, at one mean-value k-point, away from Γ, VASP relaxed 31 defect structures with PBEsol, and then, with r²SCAN, the best at each charge that the defect held. A relaxation stops, often at its first step in the second functional, once it is predicted to gain under 4 meV more in the first or 8 meV in the second, and that gain is counted. One that runs out of steps may have up to 50 meV left. The size correction (after Kumagai and Oba) uses a static permittivity of 12.8 to 15.8 by axis. Of two sites it is on the one that is lowest at a charge of −2, by 0.34 eV in PBEsol. Its other charges were started only there, and on another site its levels may differ.", "VASP then ran HSE06 on three of the defect's structures and on the perfect cell, with the atoms held. Those are the states that were stable in r²SCAN or might become so, and the hybrid hasn't tested any other charge. The valence-band top is the perfect cell's highest level, moved by r²SCAN's step from its k-point to the true top, and the gap of 1.8 eV is HSE06's by our DFT code. These values leave out spin–orbit coupling, which narrows the ground state's gap by 0.02 eV.", "Its levels in HSE06 aren't settled, since not every run finished soundly.", "Counting from the valence-band top, the study from r²SCAN's energies, in the same gap, has (0/−1) not settled; (−1/−2) at 1.32 eV.", "These further numbers aren't settled. HSE06 has only a state at a charge of −2, and so no level.", "The remaining notes are on the crystal's structure and ground state.", "In our tests on compounds of Rh, Ir, Pd, Pt or Au with oxygen or a halogen, so narrow a gap in r²SCAN was typically 45 to 65% narrower than HSE06's, which may itself be too wide."], "on_the_method": {"known_error": "This sort of defect wasn't checked systematically, but donors' levels deeper than 0.1 eV were 0.3 eV from measured ones on average, and anion vacancies' 0.5 eV."}}, "run_times": {"this_property": ["Our DFT code, r²SCAN single point (14 atoms, 48 k-points): 5 s on 4 vCPUs (AMD EPYC).", "Our DFT code, HSE06 single point with band energies (14 atoms, 90 k-points, bands at 4 k-points): 2.3 min on 16 vCPUs (Intel Xeon).", "Our DFT code, r²SCAN single point with band energies (14 atoms, 90 k-points, bands at 4 k-points): 10 s on 4 vCPUs (AMD EPYC).", "Our DFT code, r²SCAN DFPT Γ-point phonons, permittivity and Born charges with their ground state (14 atoms, 200 k-points, further k-points of its own for the field's response): 98 s on 16 vCPUs (AMD EPYC).", "pydefect, finite-size charge corrections, 25 runs: 2 to 3 s each on 4 vCPUs, summing to 53 s.", "Its runs, timed or not, include those on the perfect crystal, and the semilocal search for the defect's structures."]}}